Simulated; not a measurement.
{"formula": "KSrInTe3", "space_group": "Cmcm", "property": "orbital make-up of the electronic states", "method": {"name": "r²SCAN+rVV10, with Löwdin's projections of the states", "program": "our DFT code", "known_error": "In our tests on 61 crystals, our DFT code and VASP agreed within 0.05 eV on a centre and 1 point on a share nine times in ten, but another choice of orbitals often changes a share by 10 to 60% of itself, and typically moves a centre by 0.1 eV, or by 0.3 for an early metal's d and 0.7 for a metal's p."}, "notes": ["Our DFT code projects the states on free atoms' orbitals, made orthogonal by Löwdin's method, and our own script averages over energy, so counts and shares are approximate.", "A shell's centre is the mean energy of the middle 80% of its filled states, over all its element's atoms, and its marks are the means around their 10% and 90% points. Its count includes its share of the bonds, so a formally empty shell has one too.", "Energies are from the valence-band top, and states are counted down to −17 eV. A shell may have gaps between its marks, so its centre is a mean and needn't be a level. Weight in a distant band can pull a mark far out, and the centre too.", "The shares of the highest filled and the lowest empty state are means over any states that are degenerate with them. Those within 0.3 eV can differ, since a flatter band nearby can outweigh that state.", "The rest of the states lies in shells that aren't named, such as most elements' outer s, or in no orbital, as between the atoms. Most metals' empty p shells aren't projected on, so their neighbours' counts and shares take in part of that weight.", "The empty d shell of Sr is projected on for the shares, and not for the counts.", "The d shell of Sr is wide enough to take in part of the neighbours' states, so its weight in the filled states can be too high.", "These states are calculated without spin–orbit coupling, which would split In 5p and Te 5p.", "The remaining notes are on the crystal's structure and ground state.", "Without spin–orbit coupling, a narrow gap in r²SCAN+rVV10 of a compound of Sb, Te, Hg or Tl can be too wide as well as too narrow.", "With spin–orbit coupling a gap in r²SCAN+rVV10 is usually too narrow, so it needn't be nearer the real one than the gap without."], "structure": {"cell": {"a": 4.593, "b": 15.474, "c": 12.68}, "sites": [["K", "4c", 0, 0.2501, 0.25], ["Sr", "4a", 0, 0, 0], ["In", "4c", 0, 0.5439, 0.25], ["Te", "4c", 0, 0.9277, 0.25], ["Te", "8f", 0, 0.3564, 0.5706]], "relaxed_in": "r²SCAN+rVV10", "starting_structure": "a calculated one from the Open Quantum Materials Database"}, "values": {"filled_shells": {"K 3p": {"electrons_per_atom": 6.0, "centre_eV": -13.88, "lower_mark_eV": -13.9, "upper_mark_eV": -13.8}, "In 5s": {"electrons_per_atom": 1.1, "centre_eV": -5.85, "lower_mark_eV": -10.7, "upper_mark_eV": -4.5}, "In 5p": {"electrons_per_atom": 1.9, "centre_eV": null, "lower_mark_eV": null, "upper_mark_eV": -1.6}, "Te 5s": {"electrons_per_atom": 1.8, "centre_eV": -10.19, "lower_mark_eV": -11.0, "upper_mark_eV": -7.8}, "Te 5p": {"electrons_per_atom": 4.8, "centre_eV": -1.55, "lower_mark_eV": -3.4, "upper_mark_eV": -0.6}}, "shares_within_0.3_eV_of_the_valence_band_top_percent": {"Te 5p": 95, "Sr 4d": 2, "In 5p": 1, "the rest": 2}, "shares_within_0.3_eV_of_the_conduction_band_bottom_percent": {"In 5s": 32, "Te 5p": 31, "In 5p": 14, "Te 5s": 9, "Sr 4d": 4, "the rest": 10}, "shares_of_the_highest_filled_state_percent": {"Te 5p": 98, "the rest": 2}, "shares_of_the_lowest_empty_state_percent": {"In 5s": 32, "Te 5p": 25, "In 5p": 13, "Te 5s": 11, "Sr 4d": 5, "the rest": 13}}, "ground_state": {"method": "r²SCAN+rVV10", "program": "our DFT code", "energy_above_hull_meV_per_atom": 53, "magnetic_order": "none"}, "notes_on_the_results": {"notes": ["Part of In 5p lies far down, among the s bands, which pull its lower mark down to −10.3 eV, and can pull its centre too, which comes out at −4.10 eV, so neither is given as a value.", "The highest energy at which K 3p holds most of the states is −13.82 eV, and the next band begins 2.55 eV above that."]}, "run_times": {"this_property": ["Our DFT code, r²SCAN+rVV10 single point with density of states, 2 runs (12 atoms, 108 k-points, 845-point k-mesh for the density of states): 65 to 76 s each on 16 vCPUs (Intel Xeon).", "Of these, the runs added for the analysis of the shells (methods run: r²SCAN+rVV10) used 20 vCPU-minutes.", "Of these, the runs added for the analysis of the band edges (methods run: r²SCAN+rVV10) used 17 vCPU-minutes.", "A calculation may also rest on runs that weren't added for it."]}}